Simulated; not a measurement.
{"series": "Permittivity and gap: a (100) superlattice of rutile TiO₂ and ZrO₂, stress-free", "what_changes": "the number of planes of each", "about": "These values are gathered from the members' own records, and the series may have further members that aren't given here. A pair of members is compared in the methods that have both. The methods disagree on it if two put it in opposite orders, each by more than any stated margin, and it's otherwise too close to tell if one is within that margin. Signs are counted likewise. A percentage is null where the mean size is within the margin. Agreement between methods doesn't show that they're right.", "quantities": [{"quantity": "1000 over the mean static permittivity"}, {"quantity": "the gap, in eV", "methods_and_checks": [{"for": ["TiO₂ alone"], "about": "DFT in VASP at 0 K, in small ordered cells, from structures that the learned potential PET-MAD proposed. Each functional has its own relaxations, but for the hybrids and any G₀W₀, which are on the r²SCAN+rVV10 structures. Of the checks against measurements that bear on such cells, HSE06 passed 1 and missed none, as the members' records say."}, {"for": ["7 and 1", "5 and 1", "3 and 1", "2 and 1", "1 and 1", "2 and 2", "3 and 3", "1 and 3"], "about": "DFT in VASP at 0 K, in small ordered cells, from structures that the learned potential PET-MAD proposed. Each functional has its own relaxations, but for the hybrids and any G₀W₀, which are on the r²SCAN+rVV10 structures. Of the checks against measurements that bear on such cells, HSE06 passed 1 and missed none, as the members' records say. None was of a superlattice."}], "agreement": {"margin": 0.02, "all methods": {"on_each_pair's_order": {"agree": 36, "disagree": 0}}, "PBEsol against r²SCAN+rVV10": {"on_each_pair's_order": {"agree": 36, "disagree": 0}, "mean_difference": -0.348, "mean_absolute_difference_as_percent_of_the_mean_size": 13.2}, "HSE06 against r²SCAN+rVV10": {"on_each_pair's_order": {"agree": 36, "disagree": 0}, "mean_difference": 1.19, "mean_absolute_difference_as_percent_of_the_mean_size": 45.0}, "dielectric-dependent hybrid against r²SCAN+rVV10": {"on_each_pair's_order": {"agree": 36, "disagree": 0}, "mean_difference": 1.02, "mean_absolute_difference_as_percent_of_the_mean_size": 38.8}}}, {"quantity": "1000 over the static permittivity normal to the layers", "methods_and_checks": ["DFT in VASP at 0 K, in small ordered cells, from structures that the learned potential PET-MAD proposed. Each functional has its own relaxations. A ferroelectric cell's permittivity is that of one frozen domain. So a dopant or strain that makes it more polar can lower it here, and yet raise it at room temperature, by bringing the Curie point nearer. No such permittivity has a check against measurements. Of the checks against measurements that bear on such cells, r²SCAN+rVV10 passed 1 and missed 2, as the members' records say. None was of a superlattice. Undoped rutile TiO₂ is much too soft here. Its permittivity in r²SCAN+rVV10 is about 270 along a and 440 along c, against a measured 90 and 167 at room temperature, and 115 and 251 at 4 K (Samara and Peercy). So it probably turns polar too readily with strain or dopants. In PBEsol even the stress-free crystal distorts, by its vibration at (½, ½, ¼), which the real one doesn't."], "agreement": {"margin": 0.4, "all methods": {"on_each_pair's_order": {"agree": 27, "disagree": 0, "too_close_to_tell": 1}}, "PBEsol against r²SCAN+rVV10": {"on_each_pair's_order": {"agree": 27, "disagree": 0, "too_close_to_tell": 1}, "mean_difference": 0.113, "mean_absolute_difference_as_percent_of_the_mean_size": 5.0}}}, {"quantity": "the permittivity between fields of ±1 MV/cm normal to the layers", "methods_and_checks": ["DFT in VASP at 0 K, in small ordered cells, from structures that the learned potential PET-MAD proposed. Each functional has its own relaxations. Of the checks against measurements that bear on such cells, r²SCAN+rVV10 passed none and missed 1, as the members' records say. None was of a superlattice."], "agreement": {"margin": 4.0, "all methods": {"on_each_pair's_order": {"agree": 24, "disagree": 0, "too_close_to_tell": 4}}, "PBEsol against r²SCAN+rVV10": {"on_each_pair's_order": {"agree": 24, "disagree": 0, "too_close_to_tell": 4}, "mean_difference": -5.31, "mean_absolute_difference_as_percent_of_the_mean_size": 9.1}}}]}